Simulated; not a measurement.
{"formula": "CaZn2(BO3)2", "space_group": "P-3", "property": "orbital make-up of the electronic states", "method": {"name": "r²SCAN+rVV10, with Löwdin's projections of the states", "program": "our DFT code", "known_error": "In our tests on 61 crystals, our DFT code and VASP agreed within 0.05 eV on a centre and 1 point on a share nine times in ten, but another choice of orbitals often changes a share by 10 to 60% of itself, and typically moves a centre by 0.1 eV, or by 0.3 for an early metal's d and 0.7 for a metal's p."}, "notes": ["Our DFT code projects the states on free atoms' orbitals, made orthogonal by Löwdin's method, and our own script averages over energy, so counts and shares are approximate.", "A shell's centre is the mean energy of the middle 80% of its filled states, over all its element's atoms, and its marks are the means around their 10% and 90% points. Its count includes its share of the bonds, so a formally empty shell has one too.", "What a shell has below the lowest energy that is counted, as in the 2s bands of N, O and F, is left out, so its count can be short.", "In our tests against measurement (in arXiv:1505.05245 and arXiv:2007.11150), r²SCAN put the d states of Zn and Cd 1.6 to 3.2 eV too high.", "Energies are from the valence-band top, and states are counted down to −12 eV, or −17 for Zn 3d. A shell may have gaps between its marks, so its centre is a mean and needn't be a level. Weight in a distant band can pull a mark far out, and the centre too.", "The shares of the highest filled and the lowest empty state are means over any states that are degenerate with them. Those within 0.3 eV can differ, since a flatter band nearby can outweigh that state.", "The empty d shell of Ca is projected on for the shares, and not for the counts.", "The d shell of Ca is wide enough to take in part of the neighbours' states, so its weight in the filled states can be too high.", "The remaining notes are on the crystal's structure and ground state.", "The gap in r²SCAN+rVV10 is typically 20 to 30% too narrow, by our tests."], "caution": "Some of these results are doubtful; see the notes after them.", "structure": {"cell": {"a": 5.063, "c": 5.796}, "sites": [["Ca", "1a", 0, 0, 0], ["Zn", "2d", "1/3", "2/3", 0.2952], ["B", "2d", "1/3", "2/3", 0.757], ["O", "6g", 0.0623, 0.3948, 0.7563]], "relaxed_in": "r²SCAN+rVV10", "starting_structure": "a calculated one from the Alexandria database"}, "values": {"filled_shells": {"Zn 3d": {"electrons_per_atom": 9.9, "centre_eV": -4.57, "lower_mark_eV": -5.9, "upper_mark_eV": -2.5}, "B 2p": {"electrons_per_atom": 1.1, "centre_eV": -4.39, "lower_mark_eV": -5.9, "upper_mark_eV": -2.6}, "O 2p": {"electrons_per_atom": 5.1, "centre_eV": -2.64, "lower_mark_eV": -6.1, "upper_mark_eV": -0.5}}, "shares_within_0.3_eV_of_the_valence_band_top_percent": {"O 2p": 87, "Zn 3d": 9, "Ca 3d": 1, "the rest": 3}, "shares_within_0.3_eV_of_the_conduction_band_bottom_percent": {"O 2p": 11, "Zn 3d": 2, "B 2p": 1, "the rest": 86}, "shares_of_the_highest_filled_state_percent": {"O 2p": 89, "Zn 3d": 8, "Ca 3d": 1, "the rest": 2}, "shares_of_the_lowest_empty_state_percent": {"O 2p": 10, "Zn 3d": 2, "the rest": 88}}, "ground_state": {"method": "r²SCAN+rVV10", "program": "our DFT code", "energy_above_hull_meV_per_atom": 122, "magnetic_order": "none"}, "notes_on_the_results": {"notes": ["The rest of the states lies in shells that aren't named, such as most elements' outer s, or in no orbital, as between the atoms. At the conduction-band bottom it is so large that the named shells are a poor description. Most metals' empty p shells aren't projected on, so their neighbours' counts and shares take in part of that weight."]}, "run_times": {"this_property": ["Our DFT code, r²SCAN+rVV10 single point with density of states, 2 runs (11 atoms, 180 k-points, 1,690-point k-mesh for the density of states): 13 to 14 s each on 16 vCPUs (AMD EPYC).", "Of these, the runs added for the analysis of the shells (methods run: r²SCAN+rVV10) used 3.7 vCPU-minutes.", "Of these, the runs added for the analysis of the band edges (methods run: r²SCAN+rVV10) used 3.5 vCPU-minutes.", "A calculation may also rest on runs that weren't added for it."]}}